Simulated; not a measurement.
{"formula": "LiTlOsCl6", "space_group": "P-31c", "property": "magnetic ordering temperature, exchange couplings and magnons", "method": {"name": "r²SCAN+rVV10 fit to collinear orders' energies, with a classical Monte Carlo", "program": "The DFT code and UppASD 6.0.2", "known_error": "On insulators in our tests, it came within a quarter of the measured ordering temperature for 8 of 17, and was mostly too high."}, "notes": ["The couplings are from the energies of collinear orders, with the relaxed crystal held. 9 runs were made, in cells of up to 36 atoms. The k-meshes have 24 to 48 points.", "The Curie–Weiss temperature is much rougher than an ordering temperature, and can have the wrong sign where couplings compete.", "With the same couplings, quantum spins S would have mean-field and Curie–Weiss temperatures (S + 1)/S times as large as these classical ones.", "The values leave out spin–orbit coupling.", "The remaining notes are on the crystal's structure and ground state.", "The ground state's two gaps alone don't show whether spin–orbit coupling has inverted the bands.", "Without a U, the gap in r²SCAN+rVV10 of a compound with moments on an open d shell can be several times too narrow.", "With spin–orbit coupling a gap in r²SCAN+rVV10 is usually too narrow, unless the bands are inverted, so it needn't be nearer the real one than the gap without.", "The magnetic orders were compared without spin–orbit coupling, which is strong on Os, and can change which is lowest.", "r²SCAN+rVV10 can choose the wrong magnetic order, or give one to a crystal that really has none."], "caution": "Some of these results are doubtful; see the notes after them.", "structure": {"cell": {"a": 6.339, "c": 13.547}, "sites": [["Li", "2c", "1/3", "2/3", 0.25], ["Tl", "2b", 0, 0, 0], ["Os", "2d", "2/3", "1/3", 0.25], ["Cl", "12i", 0.0208, 0.3811, 0.6494]], "relaxed_in": "r²SCAN+rVV10", "starting_structure": "a calculated one from the Alexandria database"}, "values": {"neel_temperature_K": null}, "ground_state": {"method": "r²SCAN+rVV10", "program": "dft", "energy_above_hull_meV_per_atom": 58, "magnetic_order": "antiferromagnetic"}, "notes_on_the_results": {"notes": ["The fit is too poor for any of the figures below to be given as a value. Such a misfit comes from couplings of more than two spins, from orbitals that are filled differently in different orders, or from longer couplings than could be fitted.", "They are fitted to E = −Σ J e·e over pairs of unit vectors, so a positive J favours parallel spins. There are 2 couplings, out to 7.7 Å, which take in those of longer bonds. Of the couplings, 1 is too small to tell from none, and taken as none. The fit misses the energies by 2.2 meV per spin, where those energies span 10 meV per spin. The spins are Os 2.0 μB, by the orders' net moments.", "The chief couplings in meV, each with the first atom's number of such neighbours and how their spins lie: Os–Os −1.28 (6 at 7.70 Å, opposed).", "All of one atom's couplings add up to: Os +7.68 meV. In such a sum each counts as positive where it favours this order. In the model, parallel spins lie 7.7 meV per spin above this order, with the structure held.", "In the model this order is stable against every small turn, so no spiral, canting or other order lies lower.", "In a classical Monte Carlo (UppASD) it orders at 21 K, against 30 K in mean field. The Curie–Weiss temperature is −30 K for these classical spins.", "Magnons, by UppASD's linear spin-wave theory without anisotropy: their band is 7.7 meV wide, and long waves travel at 7.9 km/s in the fastest direction and 3.0 in the slowest."]}, "run_times": {"this_property": ["r²SCAN+rVV10 single point, 9 runs (spin-polarised): from 10 s (18 atoms, 48 k-points) to 47 s (36 atoms, 24 k-points) on 16 vCPUs (Intel Xeon), summing to 3.9 min.", "UppASD, classical Heisenberg Monte Carlo temperature scan with the model's ground state and spin waves (2 spins and 6 couplings per cell, supercells of some thousands of spins): 28 s on 16 vCPUs (AMD EPYC).", "Together these used 69 vCPU-minutes."]}}